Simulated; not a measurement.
{"material": "amorphous SiO₂/largely crystalline HfO₂ with an oxide layer of 50% Hg and 50% La", "family": "dipole layers between amorphous silica and largely crystalline hafnia", "design": {"dopant": "La", "codopant": "Hg", "share": 50}, "added_cations_1e14_per_cm2": {"Hg": 3.63, "La": 3.63}, "method": "Learned potentials made this structure. NEP89 quenched the two films, and PET-MAD relaxed them, and then, with every mass set to 25 u, melted the middle of the stack at 5000 K, held it at 3200 K for 4.5 ps, cooled it to 1400 K in 9 ps and then to 100 K, and relaxed it. r²SCAN at 500 eV (PAW, Γ point, dipole correction) then relaxed it for up to 12 steps, towards 0.12 eV/Å. Atoms tagged 0 stayed where the potentials put them, and those tagged 2 moved as one body. The undoped stacks' and crystalline oxides' values were calculated beforehand in the DFT code, with the same PAW files. A threshold shift is the vacuum step of a blank, which is the same stack with a layer of HfO₂, less this stack's.", "check_against_measurements": "This method missed its check: for six elements, differences between mean shifts were 0.32 V off, where 0.25 was allowed and predicting no change gives 0.44. That supports a large change's direction, and not its size. The other quantities are unchecked. No measured shift was compared for Hg.", "limits": "There is no silicon channel, gate metal or fixed charge, and the layer was put at the interface by hand. The potentials have no explicit long-range electrostatics. PET-MAD's energies favour large dipoles more than r²SCAN's do, so it probably exaggerates differences between layers. The slab's free faces can set its gap. The melt's height is fixed by an assumed volume for each oxide, which the added thickness mostly repeats.", "note": "This is one small glass. Its step scatters from glass to glass by 0.6 to 1.2 V, depending on the layer, so only the mean of many is a prediction. A state's shares are as the DFT code divides it among the atoms, and another division would give other shares.", "zero_of_the_shifts": "The blank only adds HfO₂ to HfO₂, which should shift nothing, yet its vacuum step lies 0.26 ± 0.05 V from that of the stack with no layer, for an unknown cause. So the zero of these shifts is unsure by about that much, and those from the blank were mostly more negative than the measured ones.", "r2SCAN": {"vacuum_step_hafnia_less_silica_eV": -0.066, "slab_gap_eV": 0.816, "highest_filled_state_shares": {"Si": 0.0, "O": 0.95, "Hf": 0.04, "La": 0.0, "Hg": 0.0}, "lowest_empty_state_shares": {"Si": 0.04, "O": 0.49, "Hf": 0.02, "La": 0.01, "Hg": 0.44}, "threshold_shift_V": -1.717, "largest_force_left_eV_per_angstrom": 1.168, "dopants": {"Hg": {"effective_coordination_number": 2.59, "oxygen_bond_angstrom": 2.147, "share_of_its_oxygens_on_Si": 0.55, "share_of_its_oxygens_on_Hf": 0.36}, "La": {"effective_coordination_number": 5.06, "oxygen_bond_angstrom": 2.424, "share_of_its_oxygens_on_Si": 0.19, "share_of_its_oxygens_on_Hf": 0.75}}, "Si_O_Si_bridges": 45, "oxygens_on_one_Si": 6, "O_O_bonds": 0}, "structure_from_the_learned_potentials": {"cell_angstrom": [10.5, 10.5, 30.0], "elements": "Si Si Si O O Si O Si O O O O O Si O Si O Si O O O Si O O Si O O O O O Si Si Si O Si Si O Si O O O O Si O Si O O O O O Si Si O O O Si Si O O O Si O O Si O O O O O O O O O O Hf O Hf Hf Hf O O Hf O O O O O O Hf Hf O Hf Hf O O Hf Hf O O Hf Hf Hf O O O Hf O Hf O Hf Hf O O O O O Hf O O Hf O O O O O O O O O O Hf O O O O O Hf O O Hf O O O Hf O O O O La Hg O Hg O O O Hg O La O La La Hg", "tags": "011111111000010101011101111100100011001111100111110000000001000010010111211122221121122112212122121221212111221211121122111121211211222121222221111111111111111111", "positions_angstrom": [[6.223, 4.49, 6.831], [6.262, 4.353, 9.932], [8.478, 2.765, 11.322], [2.448, 4.482, 11.654], [9.487, 7.641, 13.699], [1.51, 5.584, 10.935], [0.991, 4.975, 9.547], [9.944, 7.3, 12.171], [8.582, 7.287, 11.334], [4.187, 0.811, 6.18], [7.568, 8.087, 6.282], [6.368, 3.982, 8.359], [7.666, 4.291, 6.083], [5.653, 7.807, 13.648], [9.73, 7.758, 7.763], [4.855, 1.428, 12.222], [4.166, 2.169, 8.375], [7.53, 0.183, 11.762], [9.373, 4.705, 8.018], [0.822, 1.369, 16.502], [3.787, 0.586, 13.062], [3.121, 9.63, 12.815], [4.89, 8.663, 6.636], [0.336, 5.947, 12.027], [8.568, 8.998, 13.993], [7.019, 5.733, 10.22], [9.311, 9.596, 15.246], [6.719, 9.596, 10.859], [3.679, 10.112, 8.474], [10.27, 10.38, 7.491], [6.935, 9.445, 9.255], [9.988, 9.17, 8.505], [6.169, 7.696, 7.091], [6.127, 0.39, 8.656], [7.294, 6.34, 11.696], [4.047, 4.392, 12.011], [9.416, 6.224, 5.734], [9.2, 7.764, 6.229], [9.629, 3.398, 10.346], [4.768, 4.552, 10.556], [7.614, 5.319, 12.86], [0.323, 8.512, 11.554], [1.596, 8.514, 10.543], [8.571, 9.499, 9.182], [10.389, 3.931, 9.03], [6.032, 7.235, 12.186], [8.445, 1.175, 10.886], [6.994, 3.211, 10.796], [2.193, 6.999, 10.498], [6.964, 8.762, 14.035], [9.216, 4.729, 6.387], [3.746, 9.859, 6.854], [6.428, 7.874, 8.715], [5.076, 3.48, 6.226], [2.205, 9.547, 6.314], [0.645, 10.102, 6.158], [0.906, 2.618, 6.488], [0.977, 9.071, 9.125], [0.717, 1.18, 5.686], [1.594, 4.249, 15.878], [3.995, 2.358, 6.754], [5.842, 6.102, 6.793], [2.51, 2.918, 6.362], [4.596, 0.791, 9.137], [4.501, 1.096, 10.683], [0.59, 2.769, 8.108], [10.373, 3.712, 5.812], [2.744, 9.426, 11.228], [10.183, 8.895, 5.463], [8.687, 10.035, 12.727], [8.717, 2.865, 12.897], [4.304, 5.395, 13.226], [9.779, 4.636, 22.715], [5.939, 8.874, 19.706], [7.906, 4.755, 17.848], [4.261, 8.616, 13.38], [1.03, 0.5, 23.008], [6.279, 8.409, 24.105], [2.775, 3.162, 24.107], [6.279, 9.883, 22.716], [6.89, 3.652, 19.442], [6.186, 2.115, 20.436], [6.278, 1.91, 22.522], [1.287, 0.652, 20.895], [1.465, 3.029, 19.094], [4.527, 1.866, 24.48], [1.028, 1.871, 24.48], [4.484, 0.736, 20.739], [5.256, 1.822, 16.813], [9.778, 3.164, 24.108], [2.78, 9.886, 22.722], [9.804, 6.677, 20.351], [6.275, 3.161, 24.107], [3.918, 2.791, 18.233], [1.029, 7.119, 24.481], [9.782, 8.413, 24.109], [4.432, 10.036, 19.021], [2.779, 1.913, 22.522], [8.352, 8.195, 20.226], [4.528, 0.499, 23.007], [4.526, 5.747, 23.001], [7.802, 9.902, 19.402], [6.282, 7.159, 22.518], [8.086, 5.851, 16.158], [8.024, 1.866, 24.479], [0.936, 9.922, 19.273], [0.808, 9.142, 17.401], [2.71, 2.065, 20.254], [8.029, 7.116, 24.474], [1.028, 5.752, 23.005], [6.487, 7.06, 20.388], [1.024, 4.313, 24.534], [6.779, 1.727, 15.589], [5.461, 6.971, 15.031], [7.773, 9.287, 17.475], [4.527, 4.307, 24.528], [2.055, 2.787, 17.185], [1.052, 5.747, 20.898], [9.784, 1.915, 22.524], [2.779, 8.411, 24.107], [2.598, 0.583, 18.696], [6.308, 6.103, 18.637], [9.497, 5.92, 18.52], [7.699, 0.758, 20.889], [8.027, 4.308, 24.53], [3.149, 8.586, 19.416], [9.781, 9.885, 22.721], [9.605, 0.175, 18.909], [4.458, 3.346, 20.571], [6.278, 4.633, 22.715], [2.686, 6.812, 20.207], [4.606, 10.19, 17.038], [4.53, 7.114, 24.474], [2.777, 7.162, 22.52], [9.789, 7.165, 22.521], [4.616, 6.167, 20.815], [8.027, 5.748, 23.003], [6.204, 0.981, 18.67], [2.775, 4.635, 22.719], [8.028, 0.497, 23.008], [4.531, 9.556, 24.532], [8.027, 9.557, 24.533], [1.031, 9.561, 24.537], [4.845, 4.54, 18.884], [1.817, 9.6, 13.731], [6.368, 0.976, 12.574], [1.756, 7.358, 15.659], [4.566, 2.958, 12.595], [7.306, 4.001, 14.706], [6.512, 7.977, 16.547], [0.723, 8.084, 20.014], [0.225, 0.904, 13.097], [3.463, 1.836, 15.909], [8.713, 3.3, 16.804], [3.168, 5.624, 18.709], [2.958, 6.195, 14.58], [5.868, 3.931, 17.027], [10.207, 7.288, 16.475], [8.012, 5.802, 20.935], [2.389, 10.018, 16.021], [8.976, 0.987, 16.677], [1.089, 3.03, 14.265]]}, "structure_after_r2SCAN": {"cell_angstrom": [10.5, 10.5, 30.0], "elements": "Si Si Si O O Si O Si O O O O O Si O Si O Si O O O Si O O Si O O O O O Si Si Si O Si Si O Si O O O O Si O Si O O O O O Si Si O O O Si Si O O O Si O O Si O O O O O O O O O O Hf O Hf Hf Hf O O Hf O O O O O O Hf Hf O Hf Hf O O Hf Hf O O Hf Hf Hf O O O Hf O Hf O Hf Hf O O O O O Hf O O Hf O O O O O O O O O O Hf O O O O O Hf O O Hf O O O Hf O O O O La Hg O Hg O O O Hg O La O La La Hg", "tags": "011111111000010101011101111100100011001111100111110000000001000010010111211122221121122112212122121221212111221211121122111121211211222121222221111111111111111111", "positions_angstrom": [[6.223, 4.49, 6.831], [6.268, 4.304, 9.95], [8.578, 2.654, 11.281], [2.422, 4.432, 11.603], [9.372, 7.627, 13.754], [1.472, 5.578, 10.979], [0.925, 5.019, 9.579], [9.899, 7.269, 12.236], [8.546, 7.139, 11.403], [4.187, 0.811, 6.18], [7.568, 8.087, 6.282], [6.368, 3.982, 8.359], [7.666, 4.291, 6.083], [5.52, 7.783, 13.697], [9.73, 7.758, 7.763], [4.838, 1.399, 12.22], [4.166, 2.169, 8.375], [7.44, 0.102, 11.679], [9.373, 4.705, 8.018], [0.504, 1.361, 16.132], [3.765, 0.582, 13.061], [3.046, 9.671, 12.778], [4.89, 8.663, 6.636], [0.322, 5.918, 12.115], [8.403, 8.979, 13.931], [6.951, 5.698, 10.284], [9.176, 9.89, 14.972], [6.59, 9.543, 10.801], [3.679, 10.112, 8.474], [10.27, 10.38, 7.491], [6.923, 9.434, 9.223], [9.988, 9.17, 8.505], [6.169, 7.696, 7.091], [6.127, 0.39, 8.656], [7.271, 6.19, 11.804], [4.006, 4.323, 12.022], [9.416, 6.224, 5.734], [9.2, 7.764, 6.229], [9.71, 3.319, 10.353], [4.777, 4.413, 10.592], [7.626, 5.061, 12.869], [0.246, 8.481, 11.563], [1.534, 8.507, 10.567], [8.571, 9.499, 9.182], [10.389, 3.931, 9.03], [6.025, 7.098, 12.322], [8.423, 1.097, 10.869], [7.113, 3.191, 10.806], [2.158, 7.003, 10.593], [6.818, 8.738, 14.121], [9.216, 4.729, 6.387], [3.746, 9.859, 6.854], [6.428, 7.874, 8.715], [5.076, 3.48, 6.226], [2.205, 9.547, 6.314], [0.645, 10.102, 6.158], [0.906, 2.618, 6.488], [0.977, 9.071, 9.125], [0.717, 1.18, 5.686], [1.029, 4.267, 15.947], [3.995, 2.358, 6.754], [5.842, 6.102, 6.793], [2.51, 2.918, 6.362], [4.596, 0.791, 9.137], [4.467, 1.103, 10.679], [0.59, 2.769, 8.108], [10.373, 3.712, 5.812], [2.644, 9.485, 11.211], [10.183, 8.895, 5.463], [8.527, 9.824, 12.554], [9.164, 2.498, 12.876], [4.186, 5.276, 13.29], [9.521, 4.321, 22.6], [5.703, 8.568, 19.416], [7.64, 4.596, 17.922], [4.108, 8.57, 13.342], [0.772, 0.186, 22.893], [6.02, 8.094, 23.99], [2.516, 2.848, 23.992], [6.02, 9.568, 22.601], [6.622, 3.336, 19.272], [5.931, 1.815, 20.338], [6.02, 1.596, 22.407], [1.073, 0.362, 20.756], [1.167, 2.704, 18.909], [4.268, 1.551, 24.365], [0.77, 1.556, 24.365], [4.224, 0.46, 20.557], [4.962, 1.578, 16.771], [9.52, 2.85, 23.992], [2.522, 9.571, 22.607], [9.536, 6.43, 20.324], [6.017, 2.847, 23.992], [3.621, 2.553, 18.164], [0.77, 6.804, 24.366], [9.523, 8.099, 23.994], [4.168, 9.734, 18.909], [2.521, 1.598, 22.407], [8.068, 7.955, 20.228], [4.27, 0.184, 22.892], [4.268, 5.433, 22.886], [7.576, 9.619, 19.295], [6.023, 6.845, 22.403], [7.706, 5.628, 16.147], [7.766, 1.552, 24.364], [0.689, 9.67, 19.198], [0.44, 9.07, 17.252], [2.446, 1.787, 20.126], [7.771, 6.801, 24.359], [0.77, 5.438, 22.89], [6.222, 6.816, 20.322], [0.766, 3.998, 24.419], [6.48, 1.636, 15.539], [5.244, 6.897, 15.008], [7.905, 8.864, 17.364], [4.269, 3.992, 24.413], [1.75, 2.694, 17.01], [0.788, 5.487, 20.767], [9.526, 1.6, 22.409], [2.521, 8.097, 23.992], [2.322, 0.294, 18.492], [6.028, 5.843, 18.557], [9.246, 5.713, 18.429], [7.41, 0.452, 20.768], [7.768, 3.994, 24.415], [2.857, 8.313, 19.264], [9.523, 9.571, 22.606], [9.368, -0.004, 18.901], [4.201, 3.067, 20.486], [6.019, 4.318, 22.6], [2.413, 6.548, 20.095], [4.377, 9.968, 16.911], [4.272, 6.799, 24.359], [2.519, 6.848, 22.405], [9.531, 6.85, 22.406], [4.345, 5.869, 20.665], [7.769, 5.433, 22.888], [6.012, 0.687, 18.52], [2.517, 4.32, 22.604], [7.77, 0.183, 22.892], [4.272, 9.241, 24.417], [7.769, 9.243, 24.418], [0.772, 9.246, 24.422], [4.533, 4.309, 18.863], [1.662, 9.771, 13.626], [6.357, 0.946, 12.539], [1.472, 7.368, 15.459], [4.584, 2.92, 12.64], [6.667, 4.01, 14.89], [6.365, 7.723, 16.58], [0.406, 7.777, 19.738], [-0.041, 0.786, 13.656], [3.194, 1.706, 15.83], [8.392, 3.181, 16.733], [2.842, 5.33, 18.587], [2.745, 6.229, 14.464], [5.462, 3.774, 16.923], [9.961, 7.123, 16.612], [7.735, 5.505, 20.766], [2.137, 9.87, 16.036], [8.75, 0.901, 16.762], [-0.166, 3.802, 14.416]]}, "run_times": ["melt and quench of 2 cells with the learned potential PET-MAD, 64 runs (162 atoms): 2,483 to 5,645 s each on 4 vCPUs (AMD EPYC, Intel Xeon).", "r²SCAN relaxation, 117 runs (162 atoms): 129 to 1,489 s each on 16 vCPUs (AMD EPYC, Intel Xeon).", "HSE06 single point, 3 runs (162 atoms): 426 to 849 s each on 16 vCPUs (AMD EPYC, Intel Xeon)."]}